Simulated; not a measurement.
{"formula": "YbPtAl", "space_group": "Pnma", "property": "electric field gradients and quadrupole couplings", "method": {"name": "r²SCAN", "program": "dft", "known_error": "These runs use's own PAW data, which differ from the ground state's."}, "notes": ["The gradients are for atoms at rest. Vzz is the tensor's principal value of largest size. A coupling is the size of eQVzz/h, for the isotope's tabulated quadrupole moment Q (Stone, IAEA, INDC(NDS)-0833, 2021).", "Spin–orbit coupling is left out, which can move the gradients at and beside Yb and Pt. In our tests it moved some heavy elements' by next to nothing, and Bi's in Bi₂Se₃ by over half.", "We haven't compared a gradient at Pt with measurement, so the known error doesn't cover it.", "The remaining notes are on the crystal's structure and ground state.", "r²SCAN binds trivalent Yb too weakly, by about 0.6 eV for each Yb atom beyond its usual error, and divalent YbCl₂ by 0.4, in our tests against measurement. It also puts Yb's filled 4f levels too high, which narrows the gap of a compound of divalent Yb or closes it."], "caution": "Some of these results are doubtful; see the notes after them.", "values": {"sites": {"Yb": {"Vzz_1e21_V_per_m2": null}, "Pt": {"Vzz_1e21_V_per_m2": 23.3, "asymmetry": 0.16, "Vzz_axis": "at 44° to its shortest bond (to Al)"}, "Al": {"Vzz_1e21_V_per_m2": -1.27, "asymmetry": 0.2, "isotope": "27Al", "quadrupole_coupling_size_MHz": 4.51, "highest_NQR_line_MHz": 1.34}}}, "structure": {"cell": {"a": 6.96, "b": 4.273, "c": 7.803}, "sites": [["Yb", "4c", 0.0279, 0.25, 0.1776], ["Pt", "4c", 0.2781, 0.25, 0.8795], ["Al", "4c", 0.1419, 0.25, 0.5627]], "relaxed_in": "r²SCAN", "starting_structure": "a calculated one from the Materials Project"}, "ground_state": {"method": "r²SCAN", "program": "dft", "energy_above_hull_meV_per_atom": 0, "magnetic_order": "none"}, "notes_on_the_results": {"notes": ["In 10²¹ V/m², Vzz comes out as +8.77 (asymmetry 0.15) at Yb. That isn't given as a value, since the f shell may be partly filled, and this calculation can't be relied on for which of its orbitals are filled.", "By Löwdin's projections in the DFT code, Pt's d orbitals hold 9.02 electrons, and dxy + dx²−y² − (dxz + dyz)/2 − dz² is −0.03, with z along the axis of Vzz. These counts move charge from anions to cations, so they compare only between sites with like neighbours, and to about 0.03 electron. A positive imbalance makes Vzz more positive, but uneven p orbitals, which aren't counted, often outweigh it.", "The gradient at Pt is what is left of large parts that cancel.", "At Al, a coarser mesh of k-points may change the gradient by up to a quarter, or by 0.04 × 10²¹ V/m² where it is small.", "The remaining notes are on the crystal's structure and ground state.", "Learned potentials relaxed some other structures of this formula and put them higher, and DFT didn't calculate them, so one may still be lower.", "Spin–orbit coupling takes the ground state's density of states at the Fermi level from 0.93 to 1.82 per eV per atom. So large a change may come from a sharp peak, and is then unreliable."]}, "run_times": {"this_property": ["r²SCAN single point with electric field gradients (12 atoms, 792 k-points): 1.9 min on 4 vCPUs (Intel Xeon).", "r²SCAN single point with electric field gradients on a coarser k-mesh as a check (12 atoms, 400 k-points): 47 s on 4 vCPUs (Intel Xeon).", "r²SCAN single point (12 atoms, 400 k-points): 23 s on 16 vCPUs (AMD EPYC).", "Together these used 17 vCPU-minutes."]}}